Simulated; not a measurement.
{"formula": "Ca3Co4Ge4", "space_group": "I-43m", "property": "electric field gradients and quadrupole couplings", "method": {"name": "r²SCAN", "program": "dft", "known_error": "In our tests on 74 crystals, none a known magnet or with a U, 83 quadrupole couplings lay typically 10% from the measured ones, but small ones can be far off, and in four salts with nearly degenerate d orbitals Fe's Mössbauer splittings were mostly 1.6 to 3 times too large."}, "notes": ["The gradients are for atoms at rest. Vzz is the tensor's principal value of largest size. A coupling is the size of eQVzz/h, for the isotope's tabulated quadrupole moment Q (Stone, IAEA, INDC(NDS)-0833, 2021).", "The gradients are those of the magnetic state, whose order, uneven filling of the orbitals or slight distortion can give a site a gradient or an asymmetry that the structure's symmetry forbids. Where it makes a site's atoms differ, the largest is given. An NQR line leaves out the hyperfine field of that order, which would split it.", "The remaining notes are on the crystal's structure and ground state.", "r²SCAN puts the magnetic metals Cr, Fe and Co too low in energy beside many of their compounds, so one that has been made can seem unstable, most of all where that element is among its competing phases.", "r²SCAN can give a metal moments that are too large, or that the real one lacks, and can choose the wrong order."], "caution": "Some of these results are doubtful; see the notes after them.", "structure": {"cell": {"a": 7.273}, "sites": [["Ca", "6b", 0, 0.5, 0.5], ["Co", "8c", 0.1288, 0.1288, 0.1288], ["Ge", "8c", 0.3105, 0.3105, 0.3105]], "relaxed_in": "r²SCAN", "starting_structure": "a calculated one, made by putting other elements into a structure from the Materials Project or the Crystallography Open Database and relaxing it with the learned potential PET-OMat"}, "values": {"sites": {"Ca": {"Vzz_1e21_V_per_m2": -5.78, "asymmetry": 0.0, "isotope": "43Ca", "quadrupole_coupling_size_MHz": 5.71, "highest_NQR_line_MHz": 1.22}, "Co": {"Vzz_1e21_V_per_m2": 0.58, "asymmetry": 0.0, "Vzz_axis": "along ⟨111⟩ (towards a neighbouring Ge)", "isotope": "59Co", "quadrupole_coupling_size_MHz": 5.93, "highest_NQR_line_MHz": 1.27}, "Ge": {"Vzz_1e21_V_per_m2": -11.7, "asymmetry": 0.0, "isotope": "73Ge", "quadrupole_coupling_size_MHz": 55.5, "highest_NQR_line_MHz": 9.25}}}, "ground_state": {"method": "r²SCAN", "program": "dft", "energy_above_hull_meV_per_atom": 19, "magnetic_order": "antiferromagnetic"}, "notes_on_the_results": {"notes": ["Among the atoms of Co, Vzz lies along 4 different directions.", "By Löwdin's projections, Co's d orbitals hold 7.93 electrons, and dxy + dx²−y² − (dxz + dyz)/2 − dz² is +0.13, with z along the axis of Vzz. These counts move charge from anions to cations, so they compare only between sites with like neighbours, and to about 0.03 electron. A positive imbalance makes Vzz more positive, but uneven p orbitals, which aren't counted, often outweigh it.", "At Ca and Ge, a coarser mesh of k-points may change the gradient by up to a quarter, or by 0.04 × 10²¹ V/m² where it is small."]}, "run_times": {"this_property": ["r²SCAN single point with electric field gradients, 2 runs (22 atoms, spin-polarised): 47 s (256 k-points) and 83 s (500 k-points) on 16 vCPUs (AMD EPYC).", "r²SCAN single point (22 atoms, 256 k-points, spin-polarised): 46 s on 16 vCPUs (AMD EPYC).", "Together these used 47 vCPU-minutes."]}}